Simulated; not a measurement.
{"formula": "LaCrWO6", "space_group": "P-31c", "property": "electric field gradients and quadrupole couplings", "method": {"name": "r²SCAN+U (U = 1 eV on Cr and 3 eV on W)", "program": "dft", "known_error": "In our tests on 74 crystals, none a known magnet or with a U, 83 quadrupole couplings lay typically 10% from the measured ones, but small ones can be far off, and in four salts with nearly degenerate d orbitals Fe's Mössbauer splittings were mostly 1.6 to 3 times too large."}, "notes": ["The gradients are for atoms at rest. Vzz is the tensor's principal value of largest size. A coupling is the size of eQVzz/h, for the isotope's tabulated quadrupole moment Q (Stone, IAEA, INDC(NDS)-0833, 2021).", "Spin–orbit coupling is left out, which can move the gradients at and beside W. In our tests it moved some heavy elements' by next to nothing, and Bi's in Bi₂Se₃ by over half.", "We haven't compared a gradient at W with measurement, so the known error doesn't cover it.", "The gradients are those of the magnetic state, whose order, uneven filling of the orbitals or slight distortion can give a site a gradient or an asymmetry that the structure's symmetry forbids. Where it makes a site's atoms differ, the largest is given. An NQR line leaves out the hyperfine field of that order, which would split it.", "The remaining notes are on the crystal's structure and ground state.", "In our tests on oxides, the gap in r²SCAN with a U missed measured ones by 0.5 eV on average, and was about as often too wide as too narrow.", "With spin–orbit coupling a gap in r²SCAN+U is usually too narrow, so it needn't be nearer the real one than the gap without.", "r²SCAN+U can choose the wrong magnetic order, or give one to a crystal that really has none."], "caution": "The crystal's structure or ground state is in some doubt; see the notes after the results.", "values": {"sites": {"La": {"Vzz_1e21_V_per_m2": -6.93, "asymmetry": 0.0, "Vzz_axis": "along c", "isotope": "139La", "quadrupole_coupling_size_MHz": 34.5, "highest_NQR_line_MHz": 7.4}, "Cr": {"Vzz_1e21_V_per_m2": 0.019, "asymmetry": 0.0, "isotope": "53Cr", "quadrupole_coupling_size_MHz": 0.068, "highest_NQR_line_MHz": 0.034}, "W": {"Vzz_1e21_V_per_m2": 6.43, "asymmetry": 0.0}, "O": {"Vzz_1e21_V_per_m2": -1.86, "asymmetry": 0.78, "isotope": "17O", "quadrupole_coupling_size_MHz": 1.15, "highest_NQR_line_MHz": 0.315}}}, "structure": {"cell": {"a": 5.161, "c": 10.346}, "sites": [["La", "2b", 0, 0, 0], ["Cr", "2c", "1/3", "2/3", 0.25], ["W", "2d", "2/3", "1/3", 0.25], ["O", "12i", 0.0091, 0.378, 0.6458]], "relaxed_in": "r²SCAN+U (U = 1 eV on Cr and 3 eV on W)", "starting_structure": "a calculated one from the Open Quantum Materials Database"}, "ground_state": {"method": "r²SCAN+U", "program": "dft", "energy_above_hull_meV_per_atom": 23, "magnetic_order": "ferromagnetic", "kind_of_order_is_decided_in_this_method": false}, "notes_on_the_results": {"notes": ["The remaining notes are on the crystal's structure and ground state.", "The magnetic order is undecided, since the lowest states are too close to rank with confidence.", "The gap depends on the order: in r²SCAN+U and on the same k-points, another state, with opposed spins and no net moment, has a gap that is 0.09 eV wider."]}, "run_times": {"this_property": ["r²SCAN+U single point with electric field gradients (18 atoms, 196 k-points, spin-polarised): 11 s on 16 vCPUs (AMD EPYC)."]}}